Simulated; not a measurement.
{"formula": "KCdIrCl6", "space_group": "P312", "property": "Mössbauer parameters", "of": {"nucleus": "193Ir"}, "method": {"name": "r²SCAN+rVV10", "program": "dft", "known_error": "These runs use's own PAW data, which differ from the ground state's."}, "notes": ["Spin–orbit coupling is left out, which can move the gradients at and beside Ir. In our tests it moved some heavy elements' by next to nothing, and Bi's in Bi₂Se₃ by over half.", "The remaining notes are on the crystal's structure and ground state.", "In our tests on compounds of Rh, Ir, Pd, Pt or Au with oxygen or a halogen, the gap in r²SCAN+rVV10 was typically 30 to 50% narrower than HSE06's, which may itself be too wide.", "With spin–orbit coupling a gap in r²SCAN+rVV10 is usually too narrow, so it needn't be nearer the real one than the gap without."], "values": {"sites": {"Ir": {"isomer_shift_mm_per_s": -1.97, "quadrupole_splitting_mm_per_s": 0.11, "Vzz_1e21_V_per_m2": 0.74, "asymmetry": 0, "Vzz_axis": "along c"}}}, "structure": {"cell": {"a": 6.499, "c": 6.654}, "sites": [["K", "1a", 0, 0, 0], ["Cd", "1d", "1/3", "2/3", 0.5], ["Ir", "1f", "2/3", "1/3", 0.5], ["Cl", "6l", 0.3794, 0.0325, 0.7057]], "relaxed_in": "r²SCAN+rVV10", "starting_structure": "a calculated one from the Alexandria database"}, "ground_state": {"method": "r²SCAN+rVV10", "program": "dft", "energy_above_hull_meV_per_atom": 29, "magnetic_order": "none"}, "notes_on_the_results": {"notes": ["The parameters are for atoms at rest. Velocities are for the γ ray of 73 keV. The splitting has the sign of eQVzz, for the ground level's tabulated quadrupole moment Q of +751 mb (Stone, IAEA, INDC(NDS)-0833, 2021).", "By Löwdin's projections in the DFT code, Ir's d orbitals hold 7.64 electrons, and dxy + dx²−y² − (dxz + dyz)/2 − dz² is +0.02, with z along the axis of Vzz. These counts move charge from anions to cations, so they compare only between sites with like neighbours, and to about 0.03 electron. A positive imbalance makes Vzz more positive, but uneven p orbitals, which aren't counted, often outweigh it.", "The isomer shift is against Ir metal, from the density at the nucleus by a straight line that is fitted to the measured shifts of 7 sites. So few sites make the known error itself unsure, and five of them are complex ions, which we calculated in salts of our own choice."]}, "run_times": {"this_property": ["r²SCAN+rVV10 single point with electric field gradients (9 atoms, 192 k-points): 34 s on 4 vCPUs (Intel Xeon).", "r²SCAN+rVV10 single point (9 atoms, 192 k-points): 31 s on 4 vCPUs (Intel Xeon).", "Together these used 4.3 vCPU-minutes."]}}